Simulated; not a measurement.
{"formula": "MoPt", "space_group": "Pmma", "property": "relaxed structure and ground state", "method": {"name": "r²SCAN", "program": "VASP 6.6.1", "in_general": "The crystal is relaxed with density functional theory in VASP, a plane-wave PAW code, using r²SCAN, a meta-GGA functional, with spin. DFT starts from a learned potential's guess (PET-MAD or PET-OMat) where that lies near the starting structure, and from the starting structure too where the guess goes far. A few collinear magnetic orders are tried wherever a moment survives, and the relaxation keeps the starting symmetry unless such an order lowers it. All this is at 0 K, for perfectly ordered crystals, without zero-point energy, spin–orbit coupling, a Hubbard U or long-range dispersion forces. VASP gives the energies, forces and stresses, and our own optimiser moves the atoms and the cell, with the stress corrected for the finite cutoff."}, "values": {"volume_Å3_per_atom": 15.13, "density_g_per_cm3": 15.97, "formation_energy_eV_per_atom": -0.349, "cohesive_energy_eV_per_atom": 5.98, "band_gap_eV": 0.0, "magnetic_order": "none"}, "structure": {"cell": {"a": 4.476, "b": 2.73, "c": 4.952}, "sites": [["Mo", "2e", 0.25, 0, 0.1624], ["Pt", "2f", 0.25, 0.5, 0.6634]], "relaxed_in": "r²SCAN", "starting_structure": "a calculated one from the Materials Project", "before_relaxation": {"space_group": "Pmma", "cell": {"a": 4.477, "b": 2.734, "c": 4.958}, "sites": [["Mo", "2e", 0.25, 0, 0.1618], ["Pt", "2f", 0.25, 0.5, 0.6627]]}}, "notes_on_the_results": {"notes": ["Relaxed MoPt: space group Pmma, 4 atoms in the primitive cell, 15.13 Å³ per atom, 15.97 g/cm³", "Neighbours: Mo has 4 Mo (2 at 2.73 and 2 at 2.76 Å) and 8 Pt (4 at 2.76, 2 at 2.82 and 2 at 2.83 Å) [anticuboctahedron]. Pt has 4 Pt (2 at 2.73 and 2 at 2.76 Å) and 8 Mo (4 at 2.76, 2 at 2.82 and 2 at 2.83 Å) [anticuboctahedron].", "Formation energy: −0.349 eV per atom, from bcc Mo (space group Im-3m) and fcc Pt (space group Fm-3m).", "Cohesive energy: 5.98 eV per atom, from free atoms. The elements' own are Mo 5.61, Pt 5.65. These all leave out spin–orbit coupling, which usually lowers a free atom's energy more than a bound one's, and so would probably lower the crystal's cohesive energy by up to about 0.27 eV per atom.", "Magnetism: no moments. No lower state came from starting with parallel or opposed spins.", "Band gap (r²SCAN): none, so it is a metal. The density of states at the Fermi level, averaged over about 0.1 eV, is 0.70 per eV per atom."]}, "run_times": {"this_calculation": ["VASP, r²SCAN single point, 9 runs (light settings): from 69 s (4 atoms, 90 k-points, spin-polarised) to 5.0 min (8 atoms, 192 k-points, spin-polarised) on 4 vCPUs, summing to 23 min.", "The learned potential PET-OMat, finite-difference Hessian to precondition DFT's relaxation, 2 runs (4 atoms): 9 to 10 s each on 4 vCPUs (AMD EPYC).", "VASP, r²SCAN relaxation (4 atoms, 320 k-points, 2 steps): 1.8 min on 4 vCPUs (AMD EPYC).", "VASP, r²SCAN relaxation (4 atoms, 1,800 k-points, 2 steps): 3.9 min on 16 vCPUs (AMD EPYC).", "VASP, r²SCAN single point with band energies (4 atoms, 672 k-points, bands at 315 k-points): 1.9 min on 16 vCPUs (AMD EPYC).", "Together these used 3.2 vCPU-hours."]}}